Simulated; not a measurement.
{"series": "A free film of ZrO2, 6 layers of cations thick, with 4 in each, at its crystal's own lattice, with 2 × (H2O taken up) on each face of the cell, doped with 1 × (2 N for O and 1 O vacancy) in the cell", "what_changes": "the phase and its face", "about": "These values are gathered from the members' own records, and the series may have further members that aren't given here. A pair of members is compared in the methods that have both. The methods disagree on it if two put it in opposite orders, each by more than any stated margin, and it's otherwise too close to tell if one is within that margin. Signs are counted likewise. A percentage is null where the mean size is within the margin. Agreement between methods doesn't show that they're right.", "quantities": [{"quantity": "the segregation energy from the middle to the top layer, in eV for each atom of the first-named dopant", "methods_and_checks": ["Single points, in VASP unless another code is named, on r²SCAN+rVV10 structures that the learned potential PET-MAD searched, at 0 K with static nuclei. One-shot HSE06 is HSE06's energy and levels on r²SCAN+rVV10's orbitals, without self-consistency. Each member is in the lowest form that was found to keep its phase and its dopants' depth, and their sites in those needn't be alike. r²SCAN+rVV10's segregation energies, against 4 estimated from annealed surfaces (Y in ZrO2 and Al2O3, Ca in MgO and Mg in Al2O3): 143% off on average (our mark is 50%), and 3 are too large in size; 4 of 4 have the right sign. This missed our marks. Their trends across dopants, and the solution energies, are unchecked. A search with twice the effort, from another seed, found a lower form, by over 0.05 eV a cell, in 3 of 35 of the dopants' depths that keep their phase. The largest gain was 1.05 eV a cell, or 70% of their mean solution energy."], "members": [{"member": "monoclinic (P2₁/c), (-111)", "r²SCAN+rVV10": -2.064, "r²SCAN": -2.027, "PBEsol": -1.787, "LDA": -1.876, "one-shot HSE06": -1.906}, {"member": "tetragonal (P4₂/nmc), (101)", "note": "Its record lists doubts.", "r²SCAN+rVV10": -1.727, "r²SCAN": -1.663, "PBEsol": -1.544, "LDA": -1.736, "one-shot HSE06": -1.59}], "agreement": {"margin": 0.03, "all methods": {"on_each_member's_sign": {"agree": 2, "disagree": 0}, "on_each_pair's_order": {"agree": 1, "disagree": 0}}, "r²SCAN against r²SCAN+rVV10": {"on_each_member's_sign": {"agree": 2, "disagree": 0}, "on_each_pair's_order": {"agree": 1, "disagree": 0}, "mean_difference": 0.0505, "mean_absolute_difference_as_percent_of_the_mean_size": 2.7, "mean_absolute_difference_in_changes_between_members_as_percent_of_their_mean_size": 8.0}, "PBEsol against r²SCAN+rVV10": {"on_each_member's_sign": {"agree": 2, "disagree": 0}, "on_each_pair's_order": {"agree": 1, "disagree": 0}, "mean_difference": 0.23, "mean_absolute_difference_as_percent_of_the_mean_size": 12.1, "mean_absolute_difference_in_changes_between_members_as_percent_of_their_mean_size": 27.9}, "LDA against r²SCAN+rVV10": {"on_each_member's_sign": {"agree": 2, "disagree": 0}, "on_each_pair's_order": {"agree": 1, "disagree": 0}, "mean_difference": 0.0895, "mean_absolute_difference_as_percent_of_the_mean_size": 5.2, "mean_absolute_difference_in_changes_between_members_as_percent_of_their_mean_size": 58.5}, "one-shot HSE06 against r²SCAN+rVV10": {"on_each_member's_sign": {"agree": 2, "disagree": 0}, "on_each_pair's_order": {"agree": 1, "disagree": 0}, "mean_difference": 0.148, "mean_absolute_difference_as_percent_of_the_mean_size": 7.8, "mean_absolute_difference_in_changes_between_members_as_percent_of_their_mean_size": 6.2}}}, {"quantity": "the segregation energy from the middle to the second layer, in eV for each atom of the first-named dopant", "methods_and_checks": ["Single points, in VASP unless another code is named, on r²SCAN+rVV10 structures that the learned potential PET-MAD searched, at 0 K with static nuclei. One-shot HSE06 is HSE06's energy and levels on r²SCAN+rVV10's orbitals, without self-consistency. Each member is in the lowest form that was found to keep its phase and its dopants' depth, and their sites in those needn't be alike. r²SCAN+rVV10's segregation energies, against 4 estimated from annealed surfaces (Y in ZrO2 and Al2O3, Ca in MgO and Mg in Al2O3): 143% off on average (our mark is 50%), and 3 are too large in size; 4 of 4 have the right sign. This missed our marks. Their trends across dopants, and the solution energies, are unchecked. A search with twice the effort, from another seed, found a lower form, by over 0.05 eV a cell, in 3 of 35 of the dopants' depths that keep their phase. The largest gain was 1.05 eV a cell, or 70% of their mean solution energy."], "members": [{"member": "monoclinic (P2₁/c), (-111)", "r²SCAN+rVV10": -0.034, "r²SCAN": -0.026, "PBEsol": -0.041, "LDA": -0.053, "one-shot HSE06": -0.013}, {"member": "tetragonal (P4₂/nmc), (101)", "note": "Its record lists doubts.", "r²SCAN+rVV10": -0.371, "r²SCAN": -0.312, "PBEsol": -0.43, "LDA": -0.616, "one-shot HSE06": -0.356}], "agreement": {"margin": 0.03, "all methods": {"on_each_member's_sign": {"agree": 1, "disagree": 0, "too_close_to_tell": 1}, "on_each_pair's_order": {"agree": 1, "disagree": 0}}, "r²SCAN against r²SCAN+rVV10": {"on_each_member's_sign": {"agree": 1, "disagree": 0, "too_close_to_tell": 1}, "on_each_pair's_order": {"agree": 1, "disagree": 0}, "mean_difference": 0.0335, "mean_absolute_difference_as_percent_of_the_mean_size": 16.5, "mean_absolute_difference_in_changes_between_members_as_percent_of_their_mean_size": 15.1}, "PBEsol against r²SCAN+rVV10": {"on_each_member's_sign": {"agree": 2, "disagree": 0}, "on_each_pair's_order": {"agree": 1, "disagree": 0}, "mean_difference": -0.033, "mean_absolute_difference_as_percent_of_the_mean_size": 16.3, "mean_absolute_difference_in_changes_between_members_as_percent_of_their_mean_size": 15.4}, "LDA against r²SCAN+rVV10": {"on_each_member's_sign": {"agree": 2, "disagree": 0}, "on_each_pair's_order": {"agree": 1, "disagree": 0}, "mean_difference": -0.132, "mean_absolute_difference_as_percent_of_the_mean_size": 65.2, "mean_absolute_difference_in_changes_between_members_as_percent_of_their_mean_size": 67.1}, "one-shot HSE06 against r²SCAN+rVV10": {"on_each_member's_sign": {"agree": 1, "disagree": 0, "too_close_to_tell": 1}, "on_each_pair's_order": {"agree": 1, "disagree": 0}, "mean_difference": 0.018, "mean_absolute_difference_as_percent_of_the_mean_size": 8.9, "mean_absolute_difference_in_changes_between_members_as_percent_of_their_mean_size": 1.8}}}, {"quantity": "the segregation energy from the second to the top layer, in eV for each atom of the first-named dopant", "methods_and_checks": ["Single points, in VASP unless another code is named, on r²SCAN+rVV10 structures that the learned potential PET-MAD searched, at 0 K with static nuclei. One-shot HSE06 is HSE06's energy and levels on r²SCAN+rVV10's orbitals, without self-consistency. Each member is in the lowest form that was found to keep its phase and its dopants' depth, and their sites in those needn't be alike. r²SCAN+rVV10's segregation energies, against 4 estimated from annealed surfaces (Y in ZrO2 and Al2O3, Ca in MgO and Mg in Al2O3): 143% off on average (our mark is 50%), and 3 are too large in size; 4 of 4 have the right sign. This missed our marks. Their trends across dopants, and the solution energies, are unchecked. A search with twice the effort, from another seed, found a lower form, by over 0.05 eV a cell, in 3 of 35 of the dopants' depths that keep their phase. The largest gain was 1.05 eV a cell, or 70% of their mean solution energy."], "members": [{"member": "monoclinic (P2₁/c), (-111)", "r²SCAN+rVV10": -2.03, "r²SCAN": -2.001, "PBEsol": -1.746, "LDA": -1.824, "one-shot HSE06": -1.893}, {"member": "tetragonal (P4₂/nmc), (101)", "note": "Its record lists doubts.", "r²SCAN+rVV10": -1.356, "r²SCAN": -1.351, "PBEsol": -1.114, "LDA": -1.12, "one-shot HSE06": -1.235}], "agreement": {"margin": 0.03, "all methods": {"on_each_member's_sign": {"agree": 2, "disagree": 0}, "on_each_pair's_order": {"agree": 1, "disagree": 0}}, "r²SCAN against r²SCAN+rVV10": {"on_each_member's_sign": {"agree": 2, "disagree": 0}, "on_each_pair's_order": {"agree": 1, "disagree": 0}, "mean_difference": 0.017, "mean_absolute_difference_as_percent_of_the_mean_size": 1.0, "mean_absolute_difference_in_changes_between_members_as_percent_of_their_mean_size": 3.6}, "PBEsol against r²SCAN+rVV10": {"on_each_member's_sign": {"agree": 2, "disagree": 0}, "on_each_pair's_order": {"agree": 1, "disagree": 0}, "mean_difference": 0.263, "mean_absolute_difference_as_percent_of_the_mean_size": 15.5, "mean_absolute_difference_in_changes_between_members_as_percent_of_their_mean_size": 6.2}, "LDA against r²SCAN+rVV10": {"on_each_member's_sign": {"agree": 2, "disagree": 0}, "on_each_pair's_order": {"agree": 1, "disagree": 0}, "mean_difference": 0.221, "mean_absolute_difference_as_percent_of_the_mean_size": 13.1, "mean_absolute_difference_in_changes_between_members_as_percent_of_their_mean_size": 4.5}, "one-shot HSE06 against r²SCAN+rVV10": {"on_each_member's_sign": {"agree": 2, "disagree": 0}, "on_each_pair's_order": {"agree": 1, "disagree": 0}, "mean_difference": 0.129, "mean_absolute_difference_as_percent_of_the_mean_size": 7.6, "mean_absolute_difference_in_changes_between_members_as_percent_of_their_mean_size": 2.4}}}, {"quantity": "the solution energy in the middle, against free NH3 and H2O at 0 K, in eV for each atom of the first-named dopant", "methods_and_checks": ["Single points, in VASP unless another code is named, on r²SCAN+rVV10 structures that the learned potential PET-MAD searched, at 0 K with static nuclei. One-shot HSE06 is HSE06's energy and levels on r²SCAN+rVV10's orbitals, without self-consistency. Each member is in the lowest form that was found to keep its phase and its dopants' depth, and their sites in those needn't be alike. r²SCAN+rVV10's segregation energies, against 4 estimated from annealed surfaces (Y in ZrO2 and Al2O3, Ca in MgO and Mg in Al2O3): 143% off on average (our mark is 50%), and 3 are too large in size; 4 of 4 have the right sign. This missed our marks. Their trends across dopants, and the solution energies, are unchecked. A search with twice the effort, from another seed, found a lower form, by over 0.05 eV a cell, in 3 of 35 of the dopants' depths that keep their phase. The largest gain was 1.05 eV a cell, or 70% of their mean solution energy."], "members": [{"member": "monoclinic (P2₁/c), (-111)", "r²SCAN+rVV10": 3.246, "r²SCAN": 3.177, "PBEsol": 2.875, "LDA": 3.128, "one-shot HSE06": 2.954}, {"member": "tetragonal (P4₂/nmc), (101)", "note": "Its record lists doubts.", "r²SCAN+rVV10": 3.016, "r²SCAN": 2.929, "PBEsol": 2.666, "LDA": 2.981, "one-shot HSE06": 2.715}], "agreement": {"margin": 0.03, "all methods": {"on_each_member's_sign": {"agree": 2, "disagree": 0}, "on_each_pair's_order": {"agree": 1, "disagree": 0}}, "r²SCAN against r²SCAN+rVV10": {"on_each_member's_sign": {"agree": 2, "disagree": 0}, "on_each_pair's_order": {"agree": 1, "disagree": 0}, "mean_difference": -0.078, "mean_absolute_difference_as_percent_of_the_mean_size": 2.5, "mean_absolute_difference_in_changes_between_members_as_percent_of_their_mean_size": 7.8}, "PBEsol against r²SCAN+rVV10": {"on_each_member's_sign": {"agree": 2, "disagree": 0}, "on_each_pair's_order": {"agree": 1, "disagree": 0}, "mean_difference": -0.361, "mean_absolute_difference_as_percent_of_the_mean_size": 11.5, "mean_absolute_difference_in_changes_between_members_as_percent_of_their_mean_size": 9.1}, "LDA against r²SCAN+rVV10": {"on_each_member's_sign": {"agree": 2, "disagree": 0}, "on_each_pair's_order": {"agree": 1, "disagree": 0}, "mean_difference": -0.0765, "mean_absolute_difference_as_percent_of_the_mean_size": 2.4, "mean_absolute_difference_in_changes_between_members_as_percent_of_their_mean_size": 36.1}, "one-shot HSE06 against r²SCAN+rVV10": {"on_each_member's_sign": {"agree": 2, "disagree": 0}, "on_each_pair's_order": {"agree": 1, "disagree": 0}, "mean_difference": -0.296, "mean_absolute_difference_as_percent_of_the_mean_size": 9.5, "mean_absolute_difference_in_changes_between_members_as_percent_of_their_mean_size": 3.9}}}, {"quantity": "the solution energy in the top layer, against free NH3 and H2O at 0 K, in eV for each atom of the first-named dopant", "methods_and_checks": ["Single points, in VASP unless another code is named, on r²SCAN+rVV10 structures that the learned potential PET-MAD searched, at 0 K with static nuclei. One-shot HSE06 is HSE06's energy and levels on r²SCAN+rVV10's orbitals, without self-consistency. Each member is in the lowest form that was found to keep its phase and its dopants' depth, and their sites in those needn't be alike. r²SCAN+rVV10's segregation energies, against 4 estimated from annealed surfaces (Y in ZrO2 and Al2O3, Ca in MgO and Mg in Al2O3): 143% off on average (our mark is 50%), and 3 are too large in size; 4 of 4 have the right sign. This missed our marks. Their trends across dopants, and the solution energies, are unchecked. A search with twice the effort, from another seed, found a lower form, by over 0.05 eV a cell, in 3 of 35 of the dopants' depths that keep their phase. The largest gain was 1.05 eV a cell, or 70% of their mean solution energy."], "members": [{"member": "monoclinic (P2₁/c), (-111)", "r²SCAN+rVV10": 1.182, "r²SCAN": 1.149, "PBEsol": 1.088, "LDA": 1.251, "one-shot HSE06": 1.049}, {"member": "tetragonal (P4₂/nmc), (101)", "note": "Its record lists doubts.", "r²SCAN+rVV10": 1.289, "r²SCAN": 1.266, "PBEsol": 1.122, "LDA": 1.244, "one-shot HSE06": 1.125}], "agreement": {"margin": 0.03, "all methods": {"on_each_member's_sign": {"agree": 2, "disagree": 0}, "on_each_pair's_order": {"agree": 0, "disagree": 0, "too_close_to_tell": 1}}, "r²SCAN against r²SCAN+rVV10": {"on_each_member's_sign": {"agree": 2, "disagree": 0}, "on_each_pair's_order": {"agree": 1, "disagree": 0}, "mean_difference": -0.028, "mean_absolute_difference_as_percent_of_the_mean_size": 2.3, "mean_absolute_difference_in_changes_between_members_as_percent_of_their_mean_size": 9.3}, "PBEsol against r²SCAN+rVV10": {"on_each_member's_sign": {"agree": 2, "disagree": 0}, "on_each_pair's_order": {"agree": 1, "disagree": 0}, "mean_difference": -0.13, "mean_absolute_difference_as_percent_of_the_mean_size": 10.6, "mean_absolute_difference_in_changes_between_members_as_percent_of_their_mean_size": 68.2}, "LDA against r²SCAN+rVV10": {"on_each_member's_sign": {"agree": 2, "disagree": 0}, "on_each_pair's_order": {"agree": 0, "disagree": 0, "too_close_to_tell": 1}, "mean_difference": 0.012, "mean_absolute_difference_as_percent_of_the_mean_size": 4.6, "mean_absolute_difference_in_changes_between_members_as_percent_of_their_mean_size": 106.5}, "one-shot HSE06 against r²SCAN+rVV10": {"on_each_member's_sign": {"agree": 2, "disagree": 0}, "on_each_pair's_order": {"agree": 1, "disagree": 0}, "mean_difference": -0.148, "mean_absolute_difference_as_percent_of_the_mean_size": 12.0, "mean_absolute_difference_in_changes_between_members_as_percent_of_their_mean_size": 29.0}}}, {"quantity": "the change in the top's vacuum level over the bottom's, with the dopants in the top layer, in eV", "methods_and_checks": ["Single points, in VASP unless another code is named, on r²SCAN+rVV10 structures that the learned potential PET-MAD searched, at 0 K with static nuclei. One-shot HSE06 is HSE06's energy and levels on r²SCAN+rVV10's orbitals, without self-consistency. Each member is in the lowest form that was found to keep its phase and its dopants' depth, and their sites in those needn't be alike. It hasn't been checked against measurements. A search with twice the effort, from another seed, found a lower form, by over 0.05 eV a cell, in 3 of 35 of the dopants' depths that keep their phase. The largest gain was 1.05 eV a cell, or 70% of their mean solution energy. With hydrogen on the faces, the levels depend on which of several nearly tied arrangements is lowest. In 33 of our first 94 watered films with several forms, those within 0.1 eV of each other differed by over 0.5 eV in the vacuum's step, and by up to 1.9 eV, or 30% of an ionisation energy. A doped film often has several nearly tied forms, and which is lowest can change the vacuum's step by 1 eV, or as much as its whole size."], "members": [{"member": "monoclinic (P2₁/c), (-111)", "r²SCAN+rVV10": -0.83, "r²SCAN": -0.84, "PBEsol": -0.82, "LDA": -0.84}, {"member": "tetragonal (P4₂/nmc), (101)", "note": "Its record lists doubts.", "r²SCAN+rVV10": -0.29, "r²SCAN": -0.29, "PBEsol": -0.27, "LDA": -0.28}], "agreement": {"margin": 0.05, "all methods": {"on_each_member's_sign": {"agree": 2, "disagree": 0}, "on_each_pair's_order": {"agree": 1, "disagree": 0}}, "r²SCAN against r²SCAN+rVV10": {"on_each_member's_sign": {"agree": 2, "disagree": 0}, "on_each_pair's_order": {"agree": 1, "disagree": 0}, "mean_difference": -0.005, "mean_absolute_difference_as_percent_of_the_mean_size": 0.9, "mean_absolute_difference_in_changes_between_members_as_percent_of_their_mean_size": 1.9}, "PBEsol against r²SCAN+rVV10": {"on_each_member's_sign": {"agree": 2, "disagree": 0}, "on_each_pair's_order": {"agree": 1, "disagree": 0}, "mean_difference": 0.015, "mean_absolute_difference_as_percent_of_the_mean_size": 2.7, "mean_absolute_difference_in_changes_between_members_as_percent_of_their_mean_size": 1.9}, "LDA against r²SCAN+rVV10": {"on_each_member's_sign": {"agree": 2, "disagree": 0}, "on_each_pair's_order": {"agree": 1, "disagree": 0}, "mean_difference": 0.0, "mean_absolute_difference_as_percent_of_the_mean_size": 1.8, "mean_absolute_difference_in_changes_between_members_as_percent_of_their_mean_size": 3.7}}}]}